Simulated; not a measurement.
{"molecule": "TeHF", "what": "The cross section and rate for the ionisation of fluorohydridotellurium by electrons, with its polarisability, in the gas", "formula": "HFTe", "about": "Each species is calculated as one molecule in vacuum, in its lowest form found. Molecules are chosen to fill series, and some have never been made.", "series": ["The ions of MHF, in the gas", "The ions of TeFX, in the gas", "The ions of TeHX, in the gas", "The ions of TeH₂₋ₙFₙ, in the gas"], "method": {"structure": "The lowest form found of the neutral, a singlet, from starts that the learned potential OrbMol-v2 proposed. It was relaxed in ωB97X-D3(BJ), in PySCF.", "cross_section": "The binary-encounter-Bethe (BEB) model of Kim and Rudd (Phys. Rev. A 50, 3954), a formula with no fitted constant, on the binding and kinetic energies of Hartree–Fock orbitals from PySCF 2.15.1. Those are in def2-TZVP. The level with the largest share (93%) of the orbital that ωB97X-D3(BJ)'s ion lacks is moved to ωB97M-V's vertical ionisation energy, as is any that lies above that, and the others keep Hartree–Fock's energies, which are often too deep. The rates depend strongly on those levels, so they're rougher than the peak. It's the total over all the ions that a collision gives, but leaves out excitation followed by autoionisation. Orbitals of like energies are listed together. Atoms beyond Ne have that basis uncontracted, and SBKJC core potentials, after Huo and Kim (Chem. Phys. Lett. 319, 576). Ionisation from those cores is left out.", "on_G₀W₀'s_levels": "The same sum, on ωB97X-D3(BJ)'s orbitals in that basis, with their binding energies from PySCF's G₀W₀ (density-fitted, by analytic continuation), and with no level moved. Each estimates a band of the photoelectron spectrum, without spin–orbit coupling, though beyond about 20 eV a real band often breaks up into satellites. Levels that DFT puts deeper than 40 eV only keep DFT's energies, and are marked so. A level's make-up is Löwdin's, in the free atoms' orbitals.", "dipole_and_polarisability": "ωB97M-V without its VV10 term, in PySCF, with all electrons in x2c-TZVPPall and diffuse functions. The polarisability is the electronic part alone, from the dipole in small static fields."}, "checks_against_measurements": ["On 13 measured peak cross sections of main-group molecules (etchants, CO2 and halides of Si, Ga, Ge and Sn), BEB on Hartree–Fock's levels is off by a mean of 1.54 Å² (20.6%), and it misses the limits that were set beforehand (20% in values, 50% in their differences, and 85% of those with the right sign). Its mean signed error is -9.8%, and its largest is 3.71 Å². Its differences between related molecules are 38% off, and 10 of the 11 that are clearly not zero have the right sign. On those 13, BEB on G₀W₀'s levels is off by 22.7%, and misses the limits too. On 7 more (alcohols, oxides of nitrogen and C2H2), which are too few to judge, the two are off by 12.5% and 20.6%, or 16.1% and 19.5% with a rough value for SiMe4.", "The rates, and the cross sections away from the peak, aren't checked.", "On 240 measured photoelectron bands up to 20 eV, of 50 small closed-shell molecules with no metal (matched in order), G₀W₀ is off by a mean of 0.24 eV (1.6%) and at most 1.0 eV, which passes the limit of 3% that was set beforehand. On 58 measured first bands of closed shells, many with heavy atoms, G₀W₀ is off by a mean of 0.15 eV (1.3%) and at most 0.5 eV, which passes the limit of 3% that was set beforehand. Radicals' aren't checked.", "On 16 measured polarisabilities (of hydrides, halides, three metallocenes and OsO4), ωB97M-V is off by a mean of 0.31 Å³ (3.6%), which passes the limit of 6% that was set beforehand, as do its trends. It had no case like this one, so this counts as unchecked."], "vertical_ionisation_energy_eV": {"ωB97M-V": 9.2, "PBE0-D3(BJ)": 9.17, "r²SCAN-D4": 9.09, "B2GP-PLYP-D3(BJ)": 9.14, "CCSD(T)": 9.19}, "Hartree–Fock_orbitals_[binding_eV,kinetic_eV,electrons]": [[9.0, 15.7, 2, "moved to the ionisation energy"], [12.8, 21.1, 2], [16.7, 63.7, 2], [17.4, 76.3, 4], [23.0, 23.5, 2], [42.0, 102.7, 2], [714.7, 1013.4, 2]], "BEB_cross_section_Å²": {"10 eV": 0.188, "12 eV": 0.662, "15 eV": 1.45, "20 eV": 2.7, "30 eV": 4.44, "50 eV": 5.71, "70 eV": 5.91, "100 eV": 5.67, "200 eV": 4.46, "500 eV": 2.62, "1000 eV": 1.59}, "its_peak": {"eV": 68, "Å²": 5.91}, "BEB_rate_coefficient_for_Maxwellian_electrons_m³_per_s": {"kT = 2 eV": {"value": 3e-16, "with_the_methods'_highest_and_lowest_ionisation_energies": [3e-16, 3.3e-16]}, "kT = 3 eV": {"value": 2e-15, "with_the_methods'_highest_and_lowest_ionisation_energies": [2e-15, 2.1e-15]}, "kT = 5 eV": {"value": 1.1e-14, "with_the_methods'_highest_and_lowest_ionisation_energies": [1.1e-14, 1.1e-14]}, "kT = 10 eV": {"value": 4.7e-14, "with_the_methods'_highest_and_lowest_ionisation_energies": [4.7e-14, 4.8e-14]}}, "on_G₀W₀'s_levels": {"G₀W₀_levels_[binding_eV,kinetic_eV,electrons,make-up]": [[9.0, 19.1, 2, "92% Te 5p"], [12.5, 31.5, 2, "39% Te 5p, 25% H 1s"], [15.0, 74.6, 4, "88% F 2p"], [15.6, 59.3, 2, "65% F 2p"], [21.0, 21.3, 2, "69% Te 5s"], [36.0, 102.4, 2, "90% F 2s"], [673.1, 1012.9, 2, "100% F 1s", "DFT's"]], "BEB_cross_section_Å²": {"10 eV": 0.24, "12 eV": 0.7, "15 eV": 1.47, "20 eV": 2.88, "30 eV": 4.79, "50 eV": 6.18, "70 eV": 6.41, "100 eV": 6.17, "200 eV": 4.87, "500 eV": 2.87, "1000 eV": 1.74}, "its_peak": {"eV": 70, "Å²": 6.41}, "BEB_rate_coefficient_for_Maxwellian_electrons_m³_per_s": {"kT = 2 eV": 3.3e-16, "kT = 3 eV": 2.1e-15, "kT = 5 eV": 1.1e-14, "kT = 10 eV": 5.1e-14}, "agreement": "Its first level, at 8.96 eV, is 2% below ωB97M-V's vertical ionisation energy without its spin–orbit shift. Its peak is 9% above that on Hartree–Fock's levels, and its rate at kT = 3 eV is 7% above theirs."}, "in_ωB97M-V": {"dipole_moment_D": 2.21, "mean_polarisability_Å³": 6.02}, "atoms_in_ωB97X-D3(BJ)_Å": "Te 0.000 0.000 0.000; H 0.110 -1.519 0.648; F 1.889 0.289 0.057", "run_times": ["ωB97X-D3(BJ) relaxations of a neutral species, with its vibrations, and its single points in four functionals and with spin–orbit coupling, and its ions at that structure, its Hartree–Fock orbitals and its dipole in small fields, in PySCF (3 atoms): 87 s on 4 vCPUs (AMD EPYC).", "ωB97X-D3(BJ) single points of a neutral and its cation, with the neutral's Hartree–Fock orbitals and G0W0 levels, in PySCF (3 atoms): 14 s on 4 vCPUs (AMD EPYC)."]}